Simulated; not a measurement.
{"property": "formation energy and charge levels of a defect in a 2D semiconductor or insulator", "host": "monolayer WSSe (Janus 2H)", "formula": "WSSe", "defect": "an interstitial of H inside the layer", "symbol": "H_i", "series": ["Interstitials in monolayer WSSe, with what is put in changing", "Monolayers with H as an interstitial, with the host changing"], "method": "Plane-wave PAW DFT in our DFT code, on a free-standing monolayer that repeats only in its plane, with no symmetry and no vibrations. r²SCAN+rVV10 made 64 rough relaxations in a cell of 48 sites at one k-point, from different sites, remade bonds, random moves and net spins, and from the lowest neutral shapes among 120 relaxations in a learned potential. The search had no starts from the learned potential PET-MAD. In 3,051 other cases its starts gave a neutral form over 0.1 eV (4% of a typical gap) below the other first starts' in 1.0%, and such a form of another defect in 2.4%. That test covered only neutral states. r²SCAN+rVV10 relaxed the lowest few at each charge in the main cell of 108 sites at Γ, and HSE06, which has no dispersion here, relaxed the lowest few of those, and each charge's shape at the next. r²SCAN+rVV10 also tried HSE06's lowest. rev-vdW-DF2 relaxed only r²SCAN+rVV10's lowest, or failing that HSE06's. Each of these three functionals has its own lattice, which is held. Forces were brought under 0.025 eV/Å. The charges from −2 to +2 were tried. The screened hybrid is a single point on HSE06's structure. It is r²SCAN with a share of exact exchange that follows the sheet's calculated screening, from 7% at short range to 100% at long range. Spin–orbit coupling is only in the values that name it, which are single points with any moment along the normal. Each listed charge's lowest state in the main cell was tested by our DFT code's search for lower electronic states. A charged cell is corrected to a lone defect by our own form of the dielectric-slab correction (after Komsa and others, Phys. Rev. X 4, 031044), with r²SCAN+rVV10's static polarisabilities and the far atoms' potentials.", "lab_check_and_known_error": "This kind missed its lab check for levels, sites and ionisation energies, and passed it for the type of doping. The levels were measured by tunnelling in Mo and W dichalcogenides on substrates, while these sheets are free, and are themselves uncertain by 0.1 to 0.35 eV. With spin–orbit shifts added, HSE06's one-electron levels missed 21 measured depths by 0.30 eV on average (14% of the gap, against a mark of 10%), mostly by being shallower, and ordered 87% of clearly different pairs rightly. Its charge transition levels missed 12 by 0.29 eV (15%), the screened hybrid's by 0.27 (14%), and both ordered only 55% rightly. HSE06 had the measured type of doping in 24 of 26 cases, and the site, shape or spin in 10 of 14, some of them measured on thicker crystals, and two hosts' ionisation energies missed by 3% on average. Before doubtful measurements were set aside those were 25 of 29, 10 of 15 and, for three hosts, 6%. No formation energy was checked against a measurement. In r²SCAN+rVV10, and mostly in Mo and W dichalcogenides, a cell about twice as large moved formation energies and levels by 0.02 eV on average (under 1% of the mean energy or gap), though a shallow carrier's can move by 0.2. In that functional VASP repeated 49 formation energies to 0.02 eV on average (0.7% of their mean size), and 99 levels to under 0.01 eV (0.3% of the gap). In 59 cases from across this kind, a search with three times the starts found an HSE06 state that was over 0.1 eV lower (4% of a typical gap) at 10 of 195 charges, by up to 0.85 eV, though at none in a Mo or W dichalcogenide.", "definitions": "A defect counts as named while its guests stay near their sites and no other atom leaves its own by most of a bond. Other defects of the same atoms, such as swaps, weren't searched in full. Charge transition levels are thermodynamic, between the lowest shapes and spins found at each charge, and include the weakly screened energy of charging a sheet in vacuum. Of the band gaps, only the screened hybrid's and G₀W₀'s have that energy too, so a level just beyond another method's edge (a negative depth) can be inside a free sheet's gap. The screened hybrid's depths can be a few tenths of an eV too large, as its gap is mostly wider than G₀W₀'s and lacks spin–orbit coupling. A substrate or a dielectric would narrow the gap, and make donors and acceptors shallower. A carrier spreads over the cell if its mean weight on the outer half of the atoms is over 60% of that on all. A charge that is only such a carrier isn't counted, and a method that doesn't hold a charge has no value for its levels. A defect that is positive at mid-gap acts as a donor, and one that is negative as an acceptor, while a neutral one may still be a deep trap. There two charges are given where a level lies within 0.1 eV, and a neutral defect's spread carrier counts as given up. The screening length is 2π times the in-plane polarisability. One-electron levels are Kohn–Sham eigenvalues above that method's valence band, aligned by the far atoms with no charge correction. They're among the ten bands on either side of the last filled one, less those that spread over the cell. Without spin or spin–orbit coupling each holds two electrons. HSE06's solid reservoirs have r²SCAN+rVV10's cells, which are scaled to its own minimum unless they hold layers, chains or molecules. In a limit that is rich in one of the host's elements, the monolayer sets the other's, and no further compound is considered. A method in which the monolayer is unstable against its elements has no such limits. Heights count from the bent sheet, and nearest atoms are in Å from the defect's middle, with z along the normal. Moments are Hirshfeld's. A small v is a vacancy.", "notes": ["H_i(-1) has another spin within 0.05 eV in HSE06, so its spin is undecided.", "At the charge +2, r²SCAN+rVV10 didn't hold a further hole at the defect.", "In HSE06 the level to the charge -2 lies well inside the conduction band, and isn't listed.", "In the screened hybrid the charge -1 is stable over less than 0.15 eV, which is within the method's error."], "host_values": {"vacuum": "Energies count from the mean of the two faces' vacuum levels. In HSE06 that of the S face, at positive z, lies 0.74 eV above the Se face's.", "lattice_constants_Å": {"HSE06": [3.222], "r²SCAN+rVV10": [3.234], "rev-vdW-DF2": [3.238]}, "bonds_in_HSE06_Å": {"W–S": [2.41], "W–Se": [2.52]}, "band_gap_eV": {"HSE06": 2.24, "screened hybrid": 2.76, "r²SCAN+rVV10": 1.85, "rev-vdW-DF2": 1.74, "r²SCAN+rVV10 with spin–orbit coupling": 1.58, "G₀W₀ from r²SCAN, on HSE06's structure": 2.54}, "valence_band_from_the_vacuum_eV": {"HSE06": -5.82, "screened hybrid": -6.12, "r²SCAN+rVV10": -5.67, "rev-vdW-DF2": -5.64, "r²SCAN+rVV10 with spin–orbit coupling": -5.43}, "static_screening_length_in_r²SCAN+rVV10_Å": 41.2, "formation_energy_eV_per_formula_unit": {"HSE06": -2.31, "r²SCAN+rVV10": -2.05, "rev-vdW-DF2": -1.95}}, "formation_energy_when_neutral_eV": {"from H₂ gas": {"HSE06": 1.72, "r²SCAN+rVV10": 1.64, "rev-vdW-DF2": 1.6}}, "energy_released_as_the_free_neutral_atom_joins_the_sheet_eV": {"HSE06": 0.54, "r²SCAN+rVV10": 0.7, "rev-vdW-DF2": 0.83}, "charge_with_the_Fermi_level_at_mid_gap": {"HSE06": "+1", "screened hybrid": "+1", "r²SCAN+rVV10": "+1", "rev-vdW-DF2": "+1"}, "charges_stable_within_the_gap": {"HSE06": [1, 0], "screened hybrid": [1, 0, -1]}, "charge_transition_levels": [{"transition": "(+1/0)", "from_the_vacuum_eV": {"HSE06": -4.36, "screened hybrid": -4.38, "r²SCAN+rVV10": -4.41, "rev-vdW-DF2": -4.48, "r²SCAN+rVV10 with spin–orbit coupling": -4.43}, "above_the_valence_band_eV": {"HSE06": 1.46, "screened hybrid": 1.73, "r²SCAN+rVV10": 1.25, "rev-vdW-DF2": 1.16, "r²SCAN+rVV10 with spin–orbit coupling": 1.0}, "below_the_conduction_band_eV": {"HSE06": 0.78, "screened hybrid": 1.03, "r²SCAN+rVV10": 0.6, "rev-vdW-DF2": 0.59, "r²SCAN+rVV10 with spin–orbit coupling": 0.58}}, {"transition": "(0/-1)", "caution": "Some of these results are doubtful; see the notes after them.", "from_the_vacuum_eV": {"HSE06": -3.43, "screened hybrid": -3.49, "r²SCAN+rVV10": -3.59, "rev-vdW-DF2": -3.69, "r²SCAN+rVV10 with spin–orbit coupling": -3.6}, "above_the_valence_band_eV": {"HSE06": 2.39, "screened hybrid": 2.62, "r²SCAN+rVV10": 2.08, "rev-vdW-DF2": 1.95, "r²SCAN+rVV10 with spin–orbit coupling": 1.82}, "below_the_conduction_band_eV": {"HSE06": -0.15, "screened hybrid": 0.14, "r²SCAN+rVV10": -0.23, "rev-vdW-DF2": -0.21, "r²SCAN+rVV10 with spin–orbit coupling": -0.24}, "notes_on_the_results": {"caution": ["The defect overlaps its images, so this value depends on the cell's size. In r²SCAN+rVV10 it moves by +0.13 eV from Γ to the zone's boundary."]}}], "agreement_of_the_methods": "HSE06, r²SCAN+rVV10 and rev-vdW-DF2 agree on the sign of the formation energy from the elements, and span 0.12 eV, or 7% of the largest. HSE06, screened hybrid, r²SCAN+rVV10 and rev-vdW-DF2 agree on its charge at mid-gap. From the vacuum, the 4 functionals' (+1/0) levels span 0.12 eV, or 5% of HSE06's gap. From the vacuum, the 4 functionals' (0/-1) levels span 0.26 eV, or 12% of HSE06's gap.", "states": [{"charge": 1, "method": "HSE06", "net_spin_μB": 0, "structure": "One H lies in the sheet's middle plane, in a hollow, with 3 W at 1.89 Å.", "Bader_charges_e": ["H -0.38"], "one_electron_levels_in_the_gap_eV": {"HSE06": [], "r²SCAN+rVV10 with spin–orbit coupling": ["1.41 (×2): empty", "1.45 (×2): empty"]}, "charge_correction_eV": 0.76, "nearest_atoms": ["H 0.00 0.00 0.04", "W 1.63 -0.94 0.10", "W 0.00 1.89 0.10", "W -1.63 -0.94 0.10", "S 1.64 0.95 1.64", "S -1.64 0.95 1.64", "S 0.00 -1.89 1.64", "Se 1.63 0.94 -1.61", "Se -1.63 0.94 -1.61", "Se 0.00 -1.89 -1.61", "W 3.24 1.87 0.09", "W 0.00 -3.74 0.09", "W -3.24 1.87 0.09"]}, {"charge": 0, "method": "HSE06", "net_spin_μB": 1, "structure": "One H lies 0.06 Å from the sheet's middle plane, bridging two atoms, with 3 W at 1.84 (×2) and 2.17 Å.", "largest_moments_μB": ["W 0.62", "W 0.06", "W 0.06"], "Bader_charges_e": ["H -0.32"], "one_electron_levels_in_the_gap_eV": {"HSE06": ["1.19: up, filled, 59% on W, 18% on Se, 15% on S, 8% on H"], "r²SCAN+rVV10 with spin–orbit coupling": ["1.14: filled"]}, "nearest_atoms": ["H 0.00 0.00 0.07", "W 1.58 -0.94 0.10", "W -0.03 1.84 0.10", "W -1.88 -1.08 0.11", "S 1.60 0.92 1.65", "S -0.11 -1.90 1.61", "S -1.70 0.86 1.61", "Se 1.58 0.91 -1.62", "Se -1.70 0.85 -1.58", "Se -0.11 -1.90 -1.58", "W 3.17 1.83 0.09", "W -3.33 1.79 0.10", "W -0.11 -3.78 0.10"]}, {"charge": -1, "method": "HSE06", "net_spin_μB": 2, "structure": "One H lies 0.07 Å from the sheet's middle plane, bridging two atoms, with 3 W at 1.86, 1.90 and 2.24 Å.", "largest_moments_μB": ["W 0.61", "W 0.39", "W 0.36", "W 0.09", "W 0.08"], "Bader_charges_e": ["H -0.25"], "one_electron_levels_in_the_gap_eV": {"HSE06": ["1.35: up, filled, 60% on W, 18% on Se, 15% on S, 7% on H", "1.69: up, filled, 61% on W, 17% on Se, 14% on S, 8% on H"], "r²SCAN+rVV10 with spin–orbit coupling": ["1.26: filled", "1.40: filled"]}, "charge_correction_eV": 0.76, "nearest_atoms": ["H 0.00 0.00 0.08", "W 1.54 -1.04 0.11", "W -0.15 1.89 0.11", "W -1.95 -1.11 0.11", "S 1.49 0.88 1.63", "Se 1.48 0.87 -1.61", "S -0.18 -1.93 1.60", "S -1.78 0.83 1.60", "Se -0.18 -1.92 -1.57", "Se -1.77 0.83 -1.57", "W 3.08 1.80 0.09", "W -0.18 -3.81 0.10", "W -3.40 1.78 0.10"], "next_states_found": [{"higher_by_eV": {"HSE06": 0.04}, "net_spin_μB": 0, "structure": "One H lies 0.07 Å from the sheet's middle plane, with 3 W at 1.68 and 2.20 (×2) Å. Its moments are opposed (a broken-symmetry state), so this isn't a true gap between multiplets."}, {"higher_by_eV": {"HSE06": 0.07}, "net_spin_μB": 0, "structure": "One H lies 0.07 Å from the sheet's middle plane, bridging two atoms, with 2 W at 1.82 Å."}]}], "run_times": ["r²SCAN+rVV10 single point in our DFT code (48 atoms): 16 s on 4 vCPUs (AMD EPYC).", "r²SCAN+rVV10 rough relaxations of the search, up to eight in turn, in our DFT code, 16 runs (49 atoms): 35 to 2,245 s each on 4 vCPUs (AMD EPYC 9755).", "relaxations with a learned potential, and not DFT (49 atoms): 3 s on one shared H100.", "r²SCAN+rVV10 single point in our DFT code, 5 runs (108 to 109 atoms): 44 to 315 s each on 16 vCPUs (AMD EPYC, AMD EPYC 9755).", "r²SCAN+rVV10 relaxation in our DFT code, 11 runs (109 atoms): 92 to 1,100 s each on 16 vCPUs (AMD EPYC 9755, Intel Xeon 6975P-C).", "HSE06 single point in our DFT code (108 atoms): 11 s on one H200.", "HSE06 relaxation in our DFT code, 9 runs (109 atoms): 15 to 82 s each on one H100.", "HSE06 search for a lower electronic state in our DFT code, 6 runs (109 atoms): 47 to 66 s each on one H100.", "r²SCAN+rVV10 search for a lower electronic state in our DFT code, 4 runs (109 atoms): 378 to 731 s each on 16 vCPUs (AMD EPYC 9755, Intel Xeon 6975P-C).", "screened hybrid single point in our DFT code (108 atoms): 29 s on one H200.", "screened hybrid single point with a search for a lower electronic state in our DFT code, 4 runs (109 atoms): 46 to 151 s each on one H100.", "rev-vdW-DF2 single point in our DFT code (108 atoms): 94 s on 16 vCPUs (Intel Xeon).", "rev-vdW-DF2 relaxation with a search for a lower electronic state in our DFT code, 4 runs (109 atoms): 130 to 624 s each on 16 vCPUs (AMD EPYC 9755).", "r²SCAN+rVV10 spin–orbit single point in our DFT code (108 atoms): 13 s on one H200.", "r²SCAN+rVV10 spin–orbit single point with a search for a lower electronic state in our DFT code, 3 runs (109 atoms): 22 to 57 s each on one H100."]}